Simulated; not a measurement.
{"formula": "Tl3Fe2Cl8", "space_group": "P-1", "property": "band gap", "method": {"name": "HSE06, without phonons or spin–orbit coupling", "program": "The DFT code, with its own PAW data", "known_error": "In our tests on 44 magnetic insulators of 3d metals, HSE06 missed the measured gap, mostly an edge of absorption, by 0.7 eV on average, and was usually too wide."}, "notes": ["Spin–orbit coupling, which is left out, may narrow or close this gap.", "In our tests on 202 insulators with thallium, it took 0.15 eV off the gap in the median, and up to 1.0.", "HSE06 can hold up moments and open a false gap in a compound that is really a metal, as many with one d electron or a mixed valence are.", "HSE06 with spin–orbit coupling isn't set up here for magnets.", "The remaining notes are on the crystal's structure and ground state.", "r²SCAN+U+rVV10 can choose the wrong magnetic order, or give one to a crystal that really has none.", "With a U, an order of the d orbitals can distort a crystal far more than it really does."], "caution": "The crystal's structure or ground state is in some doubt; see the notes after the results.", "structure": {"cell": {"a": 6.977, "b": 6.993, "c": 9.577, "alpha": 111.15, "beta": 90.01, "gamma": 119.58}, "sites": [["Tl", "1a", 0, 0, 0], ["Tl", "2i", 0.2017, 0.4041, 0.606], ["Fe", "2i", 0.4065, 0.8117, 0.2159], ["Cl", "2i", 0.2165, 0.5254, 0.3038], ["Cl", "2i", 0.2202, 0.9993, 0.6922], ["Cl", "2i", 0.3112, 0.0905, 0.3082], ["Cl", "2i", 0.3194, 0.6381, 0.9591]], "relaxed_in": "r²SCAN+U+rVV10 (U = 2.5 eV on Fe)", "starting_structure": "a calculated one from the Alexandria database"}, "values": {"band_gap_eV": 0.51, "gap_type": null, "least_direct_gap_eV": null, "band_gap_with_spin_orbit_eV": null, "sizes_of_the_largest_moments_within_atomic_spheres_μB": {"Fe": 4.06, "Cl": 0.17}}, "ground_state": {"method": "r²SCAN+U+rVV10", "program": "dft", "energy_above_hull_meV_per_atom": 58, "band_gap_eV": 0.0, "band_gap_with_spin_orbit_eV": 0.0, "magnetic_order": "ferromagnetic", "kind_of_order_is_decided_in_this_method": false}, "notes_on_the_results": {"notes": ["By itself the majority spin has a gap of 4.61 eV, and the minority spin one of 0.51.", "The band edges were sought over the whole zone, but the least direct gap wasn't.", "HSE06's state is the lowest that the DFT code found in a search among other orbitals, spin states and valences, in the ground state's cell and magnetic order.", "It lies 6.4 meV per atom below the state that HSE06 reaches without a search, which has no gap.", "Atoms of Fe whose moments are alike in size in r²SCAN+U+rVV10, at about 3.71 μB, have from 3.53 to 4.06 μB in it.", "Its electrons have less symmetry than the structure, which wasn't relaxed in that state.", "A distortion would probably widen the gap.", "The search can miss a lower state, and doesn't try orders of the charges or orbitals that need a larger cell.", "The gap is from a k-mesh of 48 points, and changes by under 1% on one of 144.", "The structure was relaxed as a metal's, since r²SCAN+U+rVV10 leaves it no gap.", "The remaining notes are on the crystal's structure and ground state.", "The crystal's relaxation began in space group R-3m with 13 atoms in the primitive cell, and didn't keep that symmetry.", "The magnetic order is undecided, since the lowest states are too close to rank with confidence.", "The crystal comes out as a metal with its U, which suits insulators: a U favours moments, and an order of charges or orbitals that would open a gap can be missed."]}, "run_times": {"this_property": ["HSE06 single point (13 atoms, 48 k-points, spin-polarised): 67 s on 16 vCPUs (Intel Xeon).", "HSE06 search for a lower state of the electrons (13 atoms, 48 k-points, spin-polarised): 9.3 min on 16 vCPUs (Intel Xeon).", "HSE06 single point with a search for the band edges (13 atoms, 48 k-points, spin-polarised): 2.0 min on 16 vCPUs (Intel Xeon).", "HSE06 single point with a search for the band edges, on a denser k-mesh (13 atoms, 144 k-points, spin-polarised): 3.6 min on 16 vCPUs (Intel Xeon).", "Together these used 4.3 vCPU-hours."]}}